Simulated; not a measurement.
{"formula": "NaLa2OsO6", "space_group": "P2_1/c", "property": "lattice thermal conductivity", "of": {"temperature_K": 600}, "method": {"name": "the phonons' Boltzmann equation with three-phonon, four-phonon and isotope scattering but none by spins, and wave-like tunnelling between branches, on forces from r²SCAN", "program": "The DFT code, phono3py 4.13 and FourPhonon 1.3, with our own scripts for the force constants", "known_error": "In our test of r²SCAN near 300 K on 7 crystals with such strongly damped phonons, it was typically a factor of 1.4 from the measured value, and mostly too low. None of those was a metal or a magnet, or held hydrogen."}, "notes": ["The conductivity is a mean over directions, for the perfect lattice as it is at 0 K, whether or not that survives to this temperature.", "The force constants were fitted to the forces in 36 randomly displaced supercells, with Born charges found by perturbation theory with PBEsol+U, on the crystal as relaxed in that, with a U of 2.5 eV on Os.", "The strongest bonds set the cubic forces' share, which says little of a loosely held atom.", "The carriers' medians are weighted by the heat that each mode carries, and that of the free path needn't be the product of the other two. These medians follow whichever modes still carry the heat, so more scattering can raise them.", "Branches are counted from the lowest at each wavevector.", "The phonons' mesh has 315 wavevectors, and a listed mode's share of the heat is that of all its equivalent wavevectors together. The modes nearest Γ also stand for the longer waves that the mesh misses, so their shares, and those of the lowest frequencies, depend on the mesh.", "Tunnelling between branches is in the conductivity, and is left out of the shares of the heat and of the medians.", "The heat capacity and the diffusivity too are the vibrations' alone.", "Wavevectors q are in the reciprocal axes of the conventional cell.", "The values leave out spin–orbit coupling.", "The remaining notes are on the crystal's structure and ground state.", "With spin–orbit coupling a gap in r²SCAN is usually too narrow, so it needn't be nearer the real one than the gap without.", "The magnetic orders were compared without spin–orbit coupling, which is strong on Os, and can change which is lowest.", "r²SCAN can choose the wrong magnetic order, or give one to a crystal that really has none."], "caution": "Some of these results are doubtful; see the notes after them.", "structure": {"cell": {"a": 5.619, "b": 5.951, "c": 9.771, "beta": 124.52}, "sites": [["Na", "2a", 0, 0, 0], ["La", "4e", 0.2311, 0.0641, 0.7476], ["Os", "2d", 0.5, 0, 0.5], ["O", "4e", 0.1638, 0.176, 0.4511], ["O", "4e", 0.269, 0.7215, 0.4383], ["O", "4e", 0.3765, 0.0425, 0.269]], "relaxed_in": "r²SCAN", "starting_structure": "a measured one from the Crystallography Open Database"}, "values": {"conductivity_W_per_m_K": 1.8, "conductivity_by_axis_W_per_m_K": {"a": 1.8, "b": 1.6, "c": 1.8}, "principal_conductivities_W_per_m_K": [1.6, 1.8, 1.9], "isotopically_pure_conductivity_W_per_m_K": 1.8, "conductivity_in_100_nm_grains_W_per_m_K": 1.5, "conductivity_by_axis_within_one_100_nm_grain_W_per_m_K": {"a": 1.5, "b": 1.4, "c": 1.5}, "frequency_below_which_heat_is_carried_in_100_nm_grains_cm-1": {"50%": 55, "90%": 148}, "percent_of_heat_by_the_lowest_three_branches_in_100_nm_grains": 75, "lattice_thermal_diffusivity_mm2_per_s": 0.61, "isochoric_heat_capacity_MJ_per_m3_K": 2.9, "heat_carriers": {"median_free_path_nm": 16, "median_speed_km_per_s": 2.6, "median_lifetime_ps": 5.4, "percent_of_heat_capacity_that_carries_half_the_heat": 0.41}, "frequency_below_which_heat_is_carried_cm-1": {"50%": 46, "90%": 126}, "percent_of_heat_by_frequency_cm-1": {"0 to 50": 52, "50 to 100": 34, "100 to 150": 6, "150 to 200": 1, "200 to 250": 1, "250 to 300": 1, "over 300": 5}, "percent_of_heat_by_branch": {"1": 25, "2": 28, "3": 26, "4": 4, "5": 1, "6": 1, "7 to 60": 15}, "modes_that_carry_the_most_heat": [{"branch": 3, "at": "q = (1/9, 0, −1/5)", "equivalent_wavevectors": 2, "frequency_cm-1": 38, "speed_km_per_s": 4.8, "lifetime_ps": 13, "percent_of_heat": 4.0}, {"branch": 3, "at": "q = (0, 1/7, 0)", "equivalent_wavevectors": 2, "frequency_cm-1": 37, "speed_km_per_s": 4.3, "lifetime_ps": 12, "percent_of_heat": 3.2}, {"branch": 3, "at": "q = (1/9, 0, 0)", "equivalent_wavevectors": 2, "frequency_cm-1": 40, "speed_km_per_s": 4.7, "lifetime_ps": 10, "percent_of_heat": 3.0}, {"branch": 3, "at": "q = (1/9, 1/7, −1/5)", "equivalent_wavevectors": 4, "frequency_cm-1": 56, "speed_km_per_s": 4.7, "lifetime_ps": 5.8, "percent_of_heat": 3.0}, {"branch": 3, "at": "q = (1/9, 1/7, 0)", "equivalent_wavevectors": 4, "frequency_cm-1": 55, "speed_km_per_s": 4.3, "lifetime_ps": 6.4, "percent_of_heat": 2.8}, {"branch": 1, "at": "q = (1/9, 0, 0)", "equivalent_wavevectors": 2, "frequency_cm-1": 23, "speed_km_per_s": 2.8, "lifetime_ps": 24, "percent_of_heat": 2.4}, {"branch": 3, "at": "q = (0, 1/7, 1/5)", "equivalent_wavevectors": 4, "frequency_cm-1": 57, "speed_km_per_s": 4.4, "lifetime_ps": 5.3, "percent_of_heat": 2.4}, {"branch": 2, "at": "q = (0, 0, 1/5)", "equivalent_wavevectors": 2, "frequency_cm-1": 25, "speed_km_per_s": 3.0, "lifetime_ps": 20, "percent_of_heat": 2.4}], "heat_capacity_weighted_anharmonic_linewidth_percent_of_frequency": 6.3, "cubic_forces_at_classical_thermal_displacements_percent_of_harmonic": 23, "four_phonon_percent_of_heat_carrying_phonons_scattering": 11, "tunnelling_percent_of_conductivity": 25}, "ground_state": {"method": "r²SCAN", "program": "dft", "energy_above_hull_meV_per_atom": 0, "magnetic_order": "antiferromagnetic"}, "notes_on_the_results": {"notes": ["The direction of the lowest principal value lies along b.", "The forces are those of the antiferromagnetic state that was calculated, at 0 K. Its spins then have less symmetry than the crystal, so the fit averages the force constants over their domains, and misses the harmonic forces by 0.2%. Heat that the spins carry is left out, and so is their scattering of phonons. That scattering would lower the lattice's part, above all where the spins are disordered. In our test at 300 K, MnF₂, MnO and MnTe, and NiO and Fe₂O₃ with a U, came out at 0.7 to 1.4 times their measured conductivities, but Cr₂O₃ at 3.4 times.", "The conductivity would be 10% higher without four-phonon scattering, and unchanged in the relaxation-time approximation.", "Our own correction for the longest sound waves, which phono3py's mesh samples poorly, gives 14% of the conductivity.", "The grains' walls are taken to scatter every phonon. The conductivity in grains includes 0.45 W/(m K) of tunnelling, which was calculated again with the walls' scattering added to the modes' widths. The values by axis within one grain include tunnelling.", "Tunnelling isn't calculated again for the mean values without four-phonon scattering and with one isotope of each element, but is held at 0.45 W/(m K).", "By the fitted force constants, the lowest optical mode at Γ is 71 cm⁻¹, with 62% of its kinetic energy on La, 26% on Os and 11% on O; and the lowest mode of the waves that double the cell, at q = (0, 0, 1/2), is 53 cm⁻¹, moving the atoms mostly along a, with 49% of its kinetic energy on La, 32% on Os and 16% on O. A mode can be low because its atoms are heavy, so these shares needn't show which atom is held most loosely.", "At 600 K its phonons are strongly damped. Heat then also shifts their frequencies, which is left out, and can change the value by a third or more.", "A separate calculation of its harmonic spectrum, by frozen waves, found no imaginary mode at its own wavevectors.", "The remaining notes are on the crystal's structure and ground state.", "The ground state's band edges weren't searched for again with spin–orbit coupling, so its gap with that may be too wide.", "Without a U, the gap in r²SCAN of a compound with moments on an open d shell can be several times too narrow."]}, "run_times": {"this_property": ["Drawing of randomly displaced supercells: 3 s on 4 vCPUs (AMD EPYC).", "r²SCAN single point, 40 runs (spin-polarised): from 41 s (120 atoms, 4 k-points) to 3.9 min (200 atoms, 2×2×2 k-mesh) on 16 vCPUs (AMD EPYC), summing to 58 min.", "PBEsol+U single point, 2 runs (40 atoms, spin-polarised): 12 s (16 k-points) and 36 s (90 k-points) on 16 vCPUs (AMD EPYC).", "PBEsol+U relaxation (40 atoms, 16 k-points, spin-polarised, 6 steps): 31 s on 16 vCPUs (AMD EPYC).", "PBEsol+U single point with band energies, 2 runs (40 atoms, 90 k-points, spin-polarised): 62 s (bands at 15 k-points) and 83 s (bands at 79 k-points) on 16 vCPUs (AMD EPYC).", "PBEsol+U DFPT permittivity and Born charges with their ground state (40 atoms, 48 k-points, further k-points of its own for the field's response, spin-polarised): 18 min on 16 vCPUs (Intel Xeon).", "phono3py and FourPhonon, phonon Boltzmann transport with three-phonon scattering and randomly sampled four-phonon processes, after a fit of force constants to given forces (20 atoms, 315 three-phonon q-points): 6.1 min on 16 vCPUs (AMD EPYC).", "Together these used 23 vCPU-hours."]}}